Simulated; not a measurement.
{"film": "amorphous In–Zn oxide (In:Zn = 1:5)", "defect": "an oxygen vacancy", "method": "Plane-wave PAW DFT in VASP 6.6.1, with the potentials In_d, Ga_d_GW, Zn, O and H, at 450 eV, in a periodic amorphous cell of about 72 metal atoms, made self-consistent at the one k-point (¼, ¼, ¼). Each run begins with a rough one in PBEsol, which in a charged cell gives a BRMIX warning, as it starts from neutral atoms. Every run is a single point at a structure that r²SCAN relaxed in our DFT code, in a cell that a learned potential had quenched. A defect's structure is a minimum from a search about one site. It needn't be the lowest there, nor its charge the stable one. The cell has one defect for about 100 O, and a uniform background cancels any charge. Its O are matched to the perfect film's by the least movement, which also names any vacant site, and a distance from the defect is from the nearest of that site and its H. r²SCAN and LAK are meta-GGAs, and HSE06 is a screened hybrid. A shift is a core electron's binding energy, as XPS sees it, less its element's mean in the perfect cell. An initial-state shift has no hole, and is that of the depth of r²SCAN's 1s level, for the metals too. A shift with the hole comes from the cost in total energy of taking an electron from one atom's O 1s, In 3d, Ga 2p or Zn 2p shell and out of the cell, while the valence electrons relax, without spin, and the atoms and the other core electrons are held. That cost less the 1s level's depth is set against its mean over eight O, or two atoms of that metal, drawn at random from the perfect cell, and the difference is added to the initial-state shift. A defect's cell is aligned with the perfect one on the levels of the half of the atoms that lie furthest from the defect. The atoms described are any hydroxyl's O, the nearest metal to any H on metal and, where electrons are trapped, the nearby metal or pair of metals whose spheres gain most s electrons in r²SCAN. Beside an H, those must also match the metals that hold the electrons in our DFT code. If that leaves no O or no metal, the most changed one is added, which is that within 4 Å whose 1s level the defect moves most, up or down. In, Ga and Zn count as bonded to O within 2.65, 2.35 and 2.5 Å, and to H within 2.45, 2.2 and 2.25, and H to O within 1.3.", "film's_making": "The film is modelled by 6 cubic, periodic and stoichiometric cells of 150 atoms, with no surface and no hydrogen of their own. A learned potential cooled each from a melt, at 30 K/ps from 1,900 to 700 K, at no pressure. Most compositions were cooled more slowly, but those like this one then tend to crystallise. 2 more of this film's cells were dropped for beginning to crystallise. r²SCAN relaxed the cells to zero pressure, though a cube keeps a shear stress of about 1 GPa, and aged them: it put a vacancy (neutral, and +2) or a proton at each O, or a hydride beside each metal atom, relaxed, undid that and relaxed again, and kept any form that was over 0.04 eV lower with no O–O or metal–metal bond. A wider search can still find lower ones. A sputtered or ALD film isn't made so, and its structure may differ.", "known_errors": "An initial-state shift can have the wrong sign beside a defect: in our first 450 or so defects, r²SCAN's hole added 0.4 to 1.0 eV at a hydroxyl, and took 0.3 to 1.0 eV from a metal with trapped electrons, 0.2 ± 0.1 from a hydride's metal and 0.1 ± 0.2 from an O beside a vacancy. Beside a charged defect that was alone, with no free carriers, the shifts would be roughly 0.2 eV higher for each positive charge and lower for each negative one, which can be 100% of them, and that isn't added. The few drawn atoms leave the zero of the shifts with a hole unsure by about 0.04 eV, or 8% of a shift of 0.5 eV. In five defects' cells, a cutoff of 600 eV or four k-points moved r²SCAN's shifts by at most 0.01 eV, or 2% of their mean size. Between gases, such shifts were within about 5% of those of PySCF with all electrons, though each metal had only two or three gases. No larger cell was tried, and no second code has repeated a film.", "lab_check": "Against hydroxyls' measured O 1s shifts in eight crystalline hydroxides and oxyhydroxides, r²SCAN's were 14% (0.16 eV) off on average, mostly too small, which passes our bar of 25%. LAK's and HSE06's were 12% off. In amorphous InGaZnO₄, ZnGa₂O₄ and ZnAl₂O₄, seven separations of O 1s from a metal's line, less the same in that metal's own oxide, were 92% (0.23 eV) off in r²SCAN, which misses that bar, though the sources themselves scatter by 0.1 to 0.3 eV. The shifts of metal–metal bonds in GaSe and InSe had the right sign and were 33% too small, but are too few for a test. No shift at a vacancy or a hydride was checked.", "series": "XPS shifts: oxygen vacancies in amorphous In–Zn oxide (In:Zn = 1:5)", "cell": {"name": "cell 3, site 78", "atoms_with_no_defect": "In12 Zn60 O78", "side_Å": 12.24, "film's_density_g/cm³": 5.92}, "charge": "+2", "metals_about_the_vacant_site_in_the_perfect_film": "In3Zn", "atoms_within_4_Å_of_the_defect_or_described_below,_by_their_numbers_in_this_cell,_xyz_in_Å": "the vacant site: 0.00 0.00 0.00; O 82: 0.66 0.88 -2.04; In 1: 0.58 2.23 -0.42; In 0: -0.29 0.18 2.33; O 120: 1.03 1.59 1.46; In 7: -1.30 0.15 -2.37; Zn 13: 2.63 -0.76 0.35; O 87: 1.68 -1.02 2.00; O 88: -2.48 0.52 1.88; Zn 29: -1.62 -2.64 -0.75; O 131: -1.16 -1.84 -2.41; O 112: -1.00 -1.75 2.69; O 114: -1.17 3.13 -0.94; O 80: -3.19 0.53 -1.50; Zn 64: 2.66 0.53 -2.41; Zn 54: -3.62 -0.03 0.39; O 132: 3.55 0.57 -0.64; O 77: -3.09 -1.98 0.28; O 96: 2.81 -2.35 -0.86; O 84: -0.22 -3.77 0.06; Zn 55: 0.65 -2.77 2.75", "atoms": [{"line": "O 1s of atom 82", "is": "the most changed O within 4 Å", "neighbours_(and_how_many_O_each_metal_has)": "Zn at 2.07 Å (4 O), In at 2.11 Å (4 O), In at 2.12 Å (4 O), Zn at 2.23 Å (4 O)", "from_the_defect_Å": 2.32, "in_the_perfect_film": "Zn at 1.97 Å (4 O), Zn at 2.01 Å (4 O), In at 2.11 Å (5 O), In at 2.22 Å (5 O)", "moved_from_there_Å": 0.38, "initial-state_shift_in_r²SCAN_eV": 0.81, "of_which_the_change_from_the_perfect_film_eV": 0.79, "shift_with_the_hole_eV": {"r²SCAN": 0.6, "LAK": 0.66, "HSE06": 0.72}}, {"line": "Zn 2p of atom 13", "is": "the most changed metal within 4 Å", "neighbours": "O at 1.90, 1.91 and 2.00 Å; nearest metal Zn at 3.03 Å", "from_the_defect_Å": 2.76, "in_the_perfect_film": "O at 1.98, 2.02, 2.02 and 2.19 Å; nearest metal Zn at 3.00 Å", "moved_from_there_Å": 0.6, "initial-state_shift_in_r²SCAN_eV": 1.07, "of_which_the_change_from_the_perfect_film_eV": 0.56, "shift_with_the_hole_eV": {"r²SCAN": 0.95, "LAK": 0.99, "HSE06": 1.05}}], "other_atoms_within_4_Å": {"columns": "the atom (and its neighbours), its distance from the defect in Å, its initial-state shift in r²SCAN, and the change in that from the perfect film, in eV", "rows": ["In 1 (4 O, was 5 O) 2.35 0.47 0.38", "In 0 (5 O, was 6 O) 2.35 0.47 0.47", "O 120 (In2Zn, was In3Zn) 2.39 0.51 0.56", "In 7 (4 O, was 5 O) 2.71 0.56 0.36", "O 87 (InZn3) 2.80 0.41 0.28", "O 88 (In3Zn) 3.15 0.32 0.20", "Zn 29 (4 O) 3.19 0.16 -0.02", "O 131 (InZn2) 3.25 -0.09 0.11", "O 112 (InZn2, was InZn3) 3.37 -0.09 0.16", "O 114 (InZn3) 3.47 0.35 0.27", "O 80 (InZn3) 3.56 0.98 0.23", "Zn 64 (4 O) 3.63 0.26 0.20", "Zn 54 (4 O) 3.64 0.19 0.07", "O 132 (Zn4) 3.65 0.37 0.13", "O 77 (Zn4) 3.68 0.61 0.03", "O 96 (InZn3) 3.76 0.46 -0.05", "O 84 (Zn4) 3.78 0.34 -0.02", "Zn 55 (4 O) 3.96 0.14 -0.04"]}, "initial-state_shifts_in_r²SCAN_of_the_cell's_77_O": {"mean_change_from_the_perfect_film_of_the_12_within_4_Å_eV": 0.22, "greatest_eV": {"here": 0.98, "at_the_same_sites_in_the_perfect_film": 0.75}, "number_over_+0.8_eV": {"here": 2, "at_the_same_sites_in_the_perfect_film": 0}}, "rough_addition_to_the_shifts_beside_the_defect_if_it_were_alone,_with_no_background_or_free_carriers,_as_a_point_charge_in_the_film's_calculated_static_permittivity_eV": 0.45, "mean_seconds_for_one_hole_on_16_vCPUs,_with_the_last_two_starting_from_r²SCAN's_orbitals": {"the start in PBEsol": 184, "r²SCAN": 329, "LAK": 502, "HSE06": 2772}, "run_times": ["r²SCAN ground state, with core levels and field gradients, in VASP, 2 runs (149 to 150 atoms): 358 to 383 s each on 16 vCPUs (AMD EPYC, Intel Xeon).", "single points with a core hole in r²SCAN, then LAK, then HSE06, in VASP, 2 runs (149 atoms): 3,560 to 4,017 s each on 16 vCPUs (AMD EPYC).", "LAK ground state, with core levels and field gradients, in VASP (149 atoms): 447 s on 16 vCPUs (AMD EPYC).", "HSE06 ground state, with core levels and field gradients, in VASP (149 atoms): 2,131 s on 16 vCPUs (AMD EPYC)."]}